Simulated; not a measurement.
{"formula": "Fe7Ni5", "space_group": "Cmmm", "property": "orbital make-up of the electronic states", "method": {"name": "r²SCAN, with Löwdin's projections of the states", "program": "our DFT code", "known_error": "In our tests on 61 crystals, our DFT code and VASP agreed within 0.05 eV on a centre and 1 point on a share nine times in ten, but another choice of orbitals often changes a share by 10 to 60% of itself, and typically moves a centre by 0.1 eV, or by 0.3 for an early metal's d and 0.7 for a metal's p."}, "notes": ["Our DFT code projects the states on free atoms' orbitals, made orthogonal by Löwdin's method, and our own script averages over energy, so counts and shares are approximate.", "A shell's centre is the mean energy of the middle 80% of its filled states, over all its element's atoms, and its marks are the means around their 10% and 90% points. Its count includes its share of the bonds, so a formally empty shell has one too.", "Energies are from the Fermi level, and states are counted down to −12 eV. A shell may have gaps between its marks, so its centre is a mean and needn't be a level. Weight in a distant band can pull a mark far out, and the centre too.", "Densities of states are of both spins, and are converged to about 5%, except beside narrow peaks and in dips. Those at the Fermi level are averaged over about 0.1 eV, so beside a steep edge they take in its tail.", "The rest of the states lies in shells that aren't named, such as most elements' outer s, or in no orbital, as between the atoms. Most metals' empty p shells aren't projected on, so their neighbours' counts and shares take in part of that weight.", "The remaining notes are on the crystal's structure and ground state.", "r²SCAN puts the magnetic metals Cr, Fe and Co too low in energy beside many of their compounds, so one that has been made can seem unstable, most of all where that element is among its competing phases.", "r²SCAN can give a metal moments that are too large, or that the real one lacks, and can choose the wrong order."], "values": {"filled_shells": {"Fe 3d": {"electrons_per_atom": 6.7, "centre_eV": -3.1, "lower_mark_eV": -5.1, "upper_mark_eV": -1.1}, "Ni 3d": {"electrons_per_atom": 8.8, "centre_eV": -2.48, "lower_mark_eV": -4.4, "upper_mark_eV": -1.1}}, "states_at_the_fermi_level_per_eV_per_atom": 0.69, "mean_states_per_eV_per_atom_in_ranges_from_the_fermi_level": {"−1.5 to 0 eV": 0.99, "−0.3 to 0 eV": 0.58, "0 to 0.3 eV": 0.86, "0 to 1.5 eV": 0.83}, "shares_at_the_fermi_level_percent": {"Fe 3d": 49, "Ni 3d": 36, "the rest": 15}, "states_at_the_fermi_level_per_eV_per_atom_of_its_element": {"Fe 3d": 0.58, "Ni 3d": 0.59}}, "structure": {"cell": {"a": 5.369, "b": 15.46, "c": 3.302}, "sites": [["Fe", "2a", 0, 0, 0], ["Fe", "4i", 0, 0.172, 0], ["Fe", "8q", 0.2452, 0.4151, 0.5], ["Ni", "2b", 0.5, 0, 0], ["Ni", "4f", 0.25, 0.25, 0.5], ["Ni", "4i", 0, 0.3352, 0]], "relaxed_in": "r²SCAN", "starting_structure": "a calculated one from the Alexandria database"}, "ground_state": {"method": "r²SCAN", "program": "our DFT code", "energy_above_hull_meV_per_atom": 55, "magnetic_order": "ferromagnetic"}, "notes_on_the_results": {"notes": ["Within 1.5 eV of the Fermi level the density of states, per eV and atom and averaged over about 0.1 eV, is highest (2.13) at the lower end of that range. Within 1.5 eV of the Fermi level it is lowest (0.53) at −0.35 eV."]}, "run_times": {"this_property": ["Our DFT code, r²SCAN single point with density of states (12 atoms, 539 k-points, 3,380-point k-mesh for the density of states, spin-polarised): 2.0 min on 16 vCPUs (AMD EPYC)."]}}